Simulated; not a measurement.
{"formula": "Y2Co15Al2", "space_group": "R-3m", "property": "Bader charges", "method": {"name": "r²SCAN, with Bader's analysis of the density", "program": "our DFT code", "known_error": "In our tests on over 100 crystals, our DFT code's and VASP's mean charges of an element differed by 0.01 e in the median, and by about 0.3 e at most, in perchlorates, where our DFT code's match a calculation with all the electrons."}, "notes": ["Sites are numbered by element in the order of the structure's list, and are given only where an element's atoms differ by 0.05 e or more.", "A Bader charge is not an oxidation state: in a salt it's usually smaller, and in an alloy it also counts how the atoms share the space.", "Our own script averages the atoms' charges, and gives any maximum of the density on a bond between two like atoms of a non-metal or metalloid to those atoms.", "Electrons between the atoms, as in an electride, count as an atom's unless the density has a maximum there.", "The remaining notes are on the crystal's structure and ground state.", "r²SCAN puts the magnetic metals Cr, Fe and Co too low in energy beside many of their compounds, so one that has been made can seem unstable, most of all where that element is among its competing phases.", "r²SCAN can give a metal moments that are too large, or that the real one lacks, and can choose the wrong order."], "structure": {"cell": {"a": 8.317, "c": 12.234}, "sites": [["Y", "6c", 0, 0, 0.353], ["Co", "9d", 0.5, 0, 0.5], ["Co", "18f", 0.2843, 0, 0], ["Co", "18h", 0.1679, 0.8321, 0.1842], ["Al", "6c", 0, 0, 0.1052]], "relaxed_in": "r²SCAN", "starting_structure": "a calculated one from the Alexandria database"}, "values": {"mean_charges_e": {"Y": 1.68, "Co": -0.43, "Al": 1.57}, "charges_of_unlike_sites_e": {"Co1": -0.72, "Co2": -0.34, "Co3": -0.38}, "mean_basin_volumes_Å3": {"Y": 14.1, "Co": 13.4, "Al": 7.3}}, "ground_state": {"method": "r²SCAN", "program": "our DFT code", "energy_above_hull_meV_per_atom": 44, "magnetic_order": "ferromagnetic"}, "run_times": {"this_property": ["Our DFT code, r²SCAN single point with Bader charges (19 atoms, 400 k-points, spin-polarised): 2.0 min on 16 vCPUs (Intel Xeon)."]}}